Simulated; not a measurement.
{"material": "amorphous B₀.₉Al₀.₁O₁.₂₉N₀.₁₄ on GaN", "family": "amorphous insulators on GaN and silicon carbide", "design": {"channel": "GaN", "host": "B", "guest": "Al", "share": 0.1, "nitrogen": 0.1}, "what": "one periodic stack of amorphous B₀.₉Al₀.₁O₁.₂₉N₀.₁₄ and GaN(0001), with two interfaces", "formula": "Al6Ga120B53H18N129O84", "method": "Quenched from the melt with the learned potential PET-MAD, and partly relaxed in r²SCAN with the channel's inner planes held. The barriers use this stack's line-up, HSE06 edges for the channel, and dielectric-dependent PBE0 edges for the vibrating glass. The channel is two mirrored halves, whose backs are capped with hydrogen and face each other across a gap.", "check_against_measurements": {"summary": "Barriers for holes were compared with 18 photoemission values from three groups, mostly of simple oxides on GaN. A change of insulator within one group's values was 0.63 eV off, against 1.03 eV for predicting no change, but among the metal oxides alone it was hardly better than predicting no change. Barriers for electrons failed the same check (1.6 eV off, no better than no change), and oxynitrides, the interface's own dipole and the other properties are unchecked.", "properties": {"barrier for holes": {"bar": "missed, with an error in a change of 0.63 eV, where 0.5 was allowed and predicting no change gives 1.03", "least_change_taken_as_resolved": "0.65 eV"}}, "failed": {"barrier for electrons": "an error in a change of 1.63 eV, against a bar of 0.50 and 1.60 for predicting no change"}}, "known_limit": "Against 12 measured cases on GaN and SiC, ten of this method's conduction edges were within about 0.8 eV, as often high as low. MgO's was about 3 eV too low, and that of an oxide of Al and Ti 1.5 eV too high. So a change in the barrier for electrons between insulators was no better than predicting none.", "caveats": ["By our own rule, a cell is partly crystallised if its cations' strongest Bragg peak is over half a perfect crystal's. Glassy ones have 0.15 to 0.4 of it, and some lie between.", "The hybrid's gaps of these glasses can miss those of real films by about 2 eV either way. Silica's is 9.9 eV against a measured 8.9 (Afanas'ev and Stesmans, 2000), and MgO's barriers on GaN are 2.3 eV for holes and 0.1 for electrons, against a measured 1.2 and 2.8 (Supardan and colleagues, 2019)."], "quench_ps": 13.8, "partly_crystallised": false, "strongest_bragg_peak_of_the_cations": 0.155, "barriers_ev": {"electrons": 3.444, "holes": 2.342}, "r2scan_gap_at_one_k_point_ev": 1.643, "largest_force_left_ev_angstrom": 0.17, "structure_from_learned_potential": {"lattice_angstrom": [[9.567, 5.524, 0.0], [-9.567, 5.524, 0.0], [0.0, 0.0, 50.304]], "sites_fractional": [["Ga", 0.0051, 0.5125, 0.5588], ["Ga", 0.1723, 0.837, 0.5559], ["Ga", 0.989, 0.983, 0.5579], ["Ga", 0.1615, 0.3206, 0.5579], ["Ga", 0.3313, 0.664, 0.5521], ["Ga", 0.3282, 0.1666, 0.5579], ["Ga", 0.5032, 0.5037, 0.5577], ["Ga", 0.665, 0.8353, 0.5604], ["Ga", 0.5027, 0.002, 0.5579], ["Ga", 0.6662, 0.3363, 0.5573], ["Ga", 0.8332, 0.6692, 0.5612], ["Ga", 0.8351, 0.1736, 0.5527], ["N", 0.1708, 0.6698, 0.5428], ["N", 0.3398, 0.006, 0.545], ["N", 0.1558, 0.1529, 0.5439], ["N", 0.3307, 0.4945, 0.5461], ["N", 0.4984, 0.8325, 0.5448], ["N", 0.4989, 0.3363, 0.5454], ["N", 0.6672, 0.6713, 0.5461], ["N", 0.8301, 0.0024, 0.5459], ["N", 0.668, 0.1701, 0.5438], ["N", 0.8346, 0.5009, 0.5452], ["N", 0.0009, 0.8262, 0.5439], ["N", 0.0038, 0.3405, 0.546], ["Ga", 0.1659, 0.667, 0.5048], ["Ga", 0.3342, 0.0011, 0.5063], ["Ga", 0.1651, 0.1638, 0.5059], ["Ga", 0.3334, 0.498, 0.5059], ["Ga", 0.5014, 0.8346, 0.5058], ["Ga", 0.4999, 0.3336, 0.5064], ["Ga", 0.6681, 0.6677, 0.507], ["Ga", 0.8332, 0.9991, 0.5061], ["Ga", 0.666, 0.1675, 0.5053], ["Ga", 0.8339, 0.501, 0.5068], ["Ga", 0.9993, 0.8317, 0.506], ["Ga", 0.0019, 0.3361, 0.5062], ["N", 0.0, 0.5, 0.4934], ["N", 0.1667, 0.8333, 0.4934], ["N", 0.0, 0.0, 0.4934], ["N", 0.1667, 0.3333, 0.4934], ["N", 0.3333, 0.6667, 0.4934], ["N", 0.3333, 0.1667, 0.4934], ["N", 0.5, 0.5, 0.4934], ["N", 0.6667, 0.8333, 0.4934], ["N", 0.5, 0.0, 0.4934], ["N", 0.6667, 0.3333, 0.4934], ["N", 0.8333, 0.6667, 0.4934], ["N", 0.8333, 0.1667, 0.4934], ["Ga", 0.0, 0.5, 0.4545], ["Ga", 0.1667, 0.8333, 0.4545], ["Ga", 0.0, 0.0, 0.4545], ["Ga", 0.1667, 0.3333, 0.4545], ["Ga", 0.3333, 0.6667, 0.4545], ["Ga", 0.3333, 0.1667, 0.4545], ["Ga", 0.5, 0.5, 0.4545], ["Ga", 0.6667, 0.8333, 0.4545], ["Ga", 0.5, 0.0, 0.4545], ["Ga", 0.6667, 0.3333, 0.4545], ["Ga", 0.8333, 0.6667, 0.4545], ["Ga", 0.8333, 0.1667, 0.4545], ["N", 0.1667, 0.6667, 0.4418], ["N", 0.3333, 1.0, 0.4418], ["N", 0.1667, 0.1667, 0.4418], ["N", 0.3333, 0.5, 0.4418], ["N", 0.5, 0.8333, 0.4418], ["N", 0.5, 0.3333, 0.4418], ["N", 0.6667, 0.6667, 0.4418], ["N", 0.8333, 1.0, 0.4418], ["N", 0.6667, 0.1667, 0.4418], ["N", 0.8333, 0.5, 0.4418], ["N", 0.0, 0.8333, 0.4418], ["N", 1.0, 0.3333, 0.4418], ["Ga", 0.1667, 0.6667, 0.4029], ["Ga", 0.3333, 1.0, 0.4029], ["Ga", 0.1667, 0.1667, 0.4029], ["Ga", 0.3333, 0.5, 0.4029], ["Ga", 0.5, 0.8333, 0.4029], ["Ga", 0.5, 0.3333, 0.4029], ["Ga", 0.6667, 0.6667, 0.4029], ["Ga", 0.8333, 1.0, 0.4029], ["Ga", 0.6667, 0.1667, 0.4029], ["Ga", 0.8333, 0.5, 0.4029], ["Ga", 0.0, 0.8333, 0.4029], ["Ga", 1.0, 0.3333, 0.4029], ["N", 0.0, 0.5, 0.3901], ["N", 0.1667, 0.8333, 0.3901], ["N", 0.0, 0.0, 0.3901], ["N", 0.1667, 0.3333, 0.3901], ["N", 0.3333, 0.6667, 0.3901], ["N", 0.3333, 0.1667, 0.3901], ["N", 0.5, 0.5, 0.3901], ["N", 0.6667, 0.8333, 0.3901], ["N", 0.5, 0.0, 0.3901], ["N", 0.6667, 0.3333, 0.3901], ["N", 0.8333, 0.6667, 0.3901], ["N", 0.8333, 0.1667, 0.3901], ["Ga", 0.0, 0.5, 0.3512], ["Ga", 0.1667, 0.8333, 0.3512], ["Ga", 0.0, 0.0, 0.3512], ["Ga", 0.1667, 0.3333, 0.3512], ["Ga", 0.3333, 0.6667, 0.3512], ["Ga", 0.3333, 0.1667, 0.3512], ["Ga", 0.5, 0.5, 0.3512], ["Ga", 0.6667, 0.8333, 0.3512], ["Ga", 0.5, 0.0, 0.3512], ["Ga", 0.6667, 0.3333, 0.3512], ["Ga", 0.8333, 0.6667, 0.3512], ["Ga", 0.8333, 0.1667, 0.3512], ["N", 0.1667, 0.6667, 0.3385], ["N", 0.3333, 1.0, 0.3385], ["N", 0.1667, 0.1667, 0.3385], ["N", 0.3333, 0.5, 0.3385], ["N", 0.5, 0.8333, 0.3385], ["N", 0.5, 0.3333, 0.3385], ["N", 0.6667, 0.6667, 0.3385], ["N", 0.8333, 1.0, 0.3385], ["N", 0.6667, 0.1667, 0.3385], ["N", 0.8333, 0.5, 0.3385], ["N", 0.0, 0.8333, 0.3385], ["N", 1.0, 0.3333, 0.3385], ["H", 0.3333, 1.0, 0.3182], ["H", 0.1667, 0.1667, 0.3182], ["H", 0.3333, 0.5, 0.3182], ["H", 0.5, 0.8333, 0.3182], ["H", 0.6667, 0.6667, 0.3182], ["H", 0.6667, 0.1667, 0.3182], ["H", 0.8333, 0.5, 0.3182], ["H", 0.0, 0.8333, 0.3182], ["H", 1.0, 0.3333, 0.3182], ["Ga", 0.0009, 0.4986, 0.0024], ["Ga", 0.1687, 0.832, 0.0013], ["Ga", 0.9973, 0.9998, 0.0003], ["Ga", 0.1674, 0.3333, 0.0005], ["Ga", 0.3389, 0.6695, 0.0], ["Ga", 0.3405, 0.16, 0.9988], ["Ga", 0.4965, 0.4949, 0.0013], ["Ga", 0.6712, 0.8319, 0.9997], ["Ga", 0.4955, 0.9904, 1.0], ["Ga", 0.6735, 0.3318, 0.9995], ["Ga", 0.8328, 0.6651, 0.0033], ["Ga", 0.8349, 0.1643, 0.0018], ["N", 0.1691, 0.6645, 0.0133], ["N", 0.3311, 0.9949, 0.0143], ["N", 0.1702, 0.1644, 0.0108], ["N", 0.3333, 0.5, 0.0132], ["N", 0.5074, 0.8318, 0.0134], ["N", 0.5045, 0.3315, 0.0119], ["N", 0.6637, 0.6611, 0.0128], ["N", 0.8333, 0.9973, 0.014], ["N", 0.6648, 0.1616, 0.0121], ["N", 0.8346, 0.4989, 0.0143], ["N", 0.0001, 0.8356, 0.0131], ["N", 0.0024, 0.3343, 0.0135], ["Ga", 0.1676, 0.6667, 0.0519], ["Ga", 0.3332, 0.9996, 0.0521], ["Ga", 0.1677, 0.1661, 0.0509], ["Ga", 0.3333, 0.5006, 0.0517], ["Ga", 0.5013, 0.8335, 0.0516], ["Ga", 0.5008, 0.3328, 0.0512], ["Ga", 0.6657, 0.6662, 0.0519], ["Ga", 0.833, 0.9991, 0.0521], ["Ga", 0.6658, 0.1657, 0.0512], ["Ga", 0.833, 0.4991, 0.0525], ["Ga", 0.0008, 0.8346, 0.0519], ["Ga", 0.0007, 0.3337, 0.0522], ["N", 0.0, 0.5, 0.0644], ["N", 0.1667, 0.8333, 0.0644], ["N", 0.0, 0.0, 0.0644], ["N", 0.1667, 0.3333, 0.0644], ["N", 0.3333, 0.6667, 0.0644], ["N", 0.3333, 0.1667, 0.0644], ["N", 0.5, 0.5, 0.0644], ["N", 0.6667, 0.8333, 0.0644], ["N", 0.5, 0.0, 0.0644], ["N", 0.6667, 0.3333, 0.0644], ["N", 0.8333, 0.6667, 0.0644], ["N", 0.8333, 0.1667, 0.0644], ["Ga", 0.0, 0.5, 0.1033], ["Ga", 0.1667, 0.8333, 0.1033], ["Ga", 0.0, 0.0, 0.1033], ["Ga", 0.1667, 0.3333, 0.1033], ["Ga", 0.3333, 0.6667, 0.1033], ["Ga", 0.3333, 0.1667, 0.1033], ["Ga", 0.5, 0.5, 0.1033], ["Ga", 0.6667, 0.8333, 0.1033], ["Ga", 0.5, 0.0, 0.1033], ["Ga", 0.6667, 0.3333, 0.1033], ["Ga", 0.8333, 0.6667, 0.1033], ["Ga", 0.8333, 0.1667, 0.1033], ["N", 0.1667, 0.6667, 0.116], ["N", 0.3333, 1.0, 0.116], ["N", 0.1667, 0.1667, 0.116], ["N", 0.3333, 0.5, 0.116], ["N", 0.5, 0.8333, 0.116], ["N", 0.5, 0.3333, 0.116], ["N", 0.6667, 0.6667, 0.116], ["N", 0.8333, 1.0, 0.116], ["N", 0.6667, 0.1667, 0.116], ["N", 0.8333, 0.5, 0.116], ["N", 0.0, 0.8333, 0.116], ["N", 1.0, 0.3333, 0.116], ["Ga", 0.1667, 0.6667, 0.1549], ["Ga", 0.3333, 1.0, 0.1549], ["Ga", 0.1667, 0.1667, 0.1549], ["Ga", 0.3333, 0.5, 0.1549], ["Ga", 0.5, 0.8333, 0.1549], ["Ga", 0.5, 0.3333, 0.1549], ["Ga", 0.6667, 0.6667, 0.1549], ["Ga", 0.8333, 1.0, 0.1549], ["Ga", 0.6667, 0.1667, 0.1549], ["Ga", 0.8333, 0.5, 0.1549], ["Ga", 0.0, 0.8333, 0.1549], ["Ga", 1.0, 0.3333, 0.1549], ["N", 0.0, 0.5, 0.1676], ["N", 0.1667, 0.8333, 0.1676], ["N", 0.0, 0.0, 0.1676], ["N", 0.1667, 0.3333, 0.1676], ["N", 0.3333, 0.6667, 0.1676], ["N", 0.3333, 0.1667, 0.1676], ["N", 0.5, 0.5, 0.1676], ["N", 0.6667, 0.8333, 0.1676], ["N", 0.5, 0.0, 0.1676], ["N", 0.6667, 0.3333, 0.1676], ["N", 0.8333, 0.6667, 0.1676], ["N", 0.8333, 0.1667, 0.1676], ["Ga", 0.0, 0.5, 0.2065], ["Ga", 0.1667, 0.8333, 0.2065], ["Ga", 0.0, 0.0, 0.2065], ["Ga", 0.1667, 0.3333, 0.2065], ["Ga", 0.3333, 0.6667, 0.2065], ["Ga", 0.3333, 0.1667, 0.2065], ["Ga", 0.5, 0.5, 0.2065], ["Ga", 0.6667, 0.8333, 0.2065], ["Ga", 0.5, 0.0, 0.2065], ["Ga", 0.6667, 0.3333, 0.2065], ["Ga", 0.8333, 0.6667, 0.2065], ["Ga", 0.8333, 0.1667, 0.2065], ["N", 0.1667, 0.6667, 0.2192], ["N", 0.3333, 1.0, 0.2192], ["N", 0.1667, 0.1667, 0.2192], ["N", 0.3333, 0.5, 0.2192], ["N", 0.5, 0.8333, 0.2192], ["N", 0.5, 0.3333, 0.2192], ["N", 0.6667, 0.6667, 0.2192], ["N", 0.8333, 1.0, 0.2192], ["N", 0.6667, 0.1667, 0.2192], ["N", 0.8333, 0.5, 0.2192], ["N", 0.0, 0.8333, 0.2192], ["N", 1.0, 0.3333, 0.2192], ["H", 0.3333, 1.0, 0.2395], ["H", 0.1667, 0.1667, 0.2395], ["H", 0.3333, 0.5, 0.2395], ["H", 0.5, 0.8333, 0.2395], ["H", 0.6667, 0.6667, 0.2395], ["H", 0.6667, 0.1667, 0.2395], ["H", 0.8333, 0.5, 0.2395], ["H", 0.0, 0.8333, 0.2395], ["H", 1.0, 0.3333, 0.2395], ["O", 0.8856, 0.2374, 0.891], ["O", 0.8933, 0.081, 0.6774], ["O", 0.3885, 0.1507, 0.9645], ["O", 0.7822, 0.9272, 0.8092], ["O", 0.4067, 0.7107, 0.891], ["N", 0.9181, 0.0514, 0.8484], ["N", 0.0554, 0.5736, 0.5941], ["O", 0.8924, 0.1807, 0.9677], ["O", 0.929, 0.1187, 0.9251], ["O", 0.0733, 0.726, 0.6313], ["B", 0.6098, 0.1374, 0.9146], ["B", 0.3069, 0.4071, 0.952], ["O", 0.2453, 0.0886, 0.7424], ["B", 0.7849, 0.2514, 0.8787], ["B", 0.5248, 0.4455, 0.648], ["B", 0.0085, 0.4522, 0.6109], ["N", 0.5603, 0.2324, 0.802], ["O", 0.6951, 0.802, 0.6723], ["B", 0.2511, 0.8422, 0.7489], ["B", 0.6744, 0.5729, 0.6099], ["Al", 0.4854, 0.4733, 0.8041], ["O", 0.2573, 0.6264, 0.8531], ["O", 0.1232, 0.1851, 0.7224], ["O", 0.9763, 0.5273, 0.964], ["O", 0.7102, 0.1085, 0.925], ["O", 0.1858, 0.3452, 0.9639], ["O", 0.0494, 0.6415, 0.8526], ["O", 0.3611, 0.6999, 0.9644], ["B", 0.8277, 0.6435, 0.7537], ["N", 0.6461, 0.1982, 0.889], ["O", 0.8777, 0.3423, 0.6068], ["B", 0.8193, 0.1514, 0.6844], ["B", 0.2519, 0.4629, 0.7744], ["B", 0.2228, 0.2205, 0.6053], ["B", 0.0446, 0.2487, 0.7921], ["Al", 0.0336, 0.2176, 0.6985], ["N", 0.4434, 0.9569, 0.9645], ["O", 0.9481, 0.5767, 0.8064], ["B", 0.8352, 0.4469, 0.9507], ["B", 0.5984, 0.9419, 0.6077], ["O", 0.5114, 0.2043, 0.8498], ["O", 0.8739, 0.8458, 0.585], ["O", 0.0717, 0.5314, 0.7355], ["O", 0.6719, 0.7924, 0.7621], ["O", 0.1841, 0.8898, 0.6951], ["O", 0.6242, 0.4567, 0.6302], ["B", 0.832, 0.8666, 0.9506], ["B", 0.4154, 0.354, 0.6927], ["O", 0.758, 0.546, 0.5922], ["O", 0.3447, 0.4833, 0.7926], ["B", 0.3574, 0.0878, 0.7534], ["O", 0.4515, 0.5121, 0.6408], ["O", 0.8901, 0.9439, 0.6282], ["B", 0.6795, 0.7396, 0.7388], ["B", 0.603, 0.7516, 0.6909], ["B", 0.9169, 0.6804, 0.8009], ["O", 0.1606, 0.3171, 0.6746], ["O", 0.6098, 0.7512, 0.7176], ["O", 0.4989, 0.3744, 0.6711], ["O", 0.3549, 0.8333, 0.6798], ["B", 0.241, 0.5569, 0.6286], ["B", 0.4381, 0.5417, 0.6149], ["O", 0.8915, 0.5702, 0.7481], ["N", 0.551, 0.0258, 0.5941], ["O", 0.836, 0.5051, 0.9269], ["B", 0.4993, 0.259, 0.826], ["O", 0.1231, 0.7434, 0.7583], ["N", 0.6922, 0.0877, 0.8017], ["O", 0.7281, 0.347, 0.9642], ["O", 0.847, 0.7035, 0.7802], ["O", 0.8721, 0.5083, 0.6435], ["O", 0.3455, 0.8129, 0.926], ["O", 0.753, 0.668, 0.7358], ["O", 0.7702, 0.3009, 0.854], ["B", 0.592, 0.1563, 0.6057], ["O", 0.2973, 0.6585, 0.6477], ["B", 0.1991, 0.5423, 0.7326], ["B", 0.5966, 0.6945, 0.8406], ["Al", 0.7202, 0.7635, 0.7926], ["O", 0.9631, 0.7623, 0.8235], ["O", 0.105, 0.4581, 0.6295], ["Al", 0.7596, 0.4043, 0.6183], ["O", 0.7379, 0.7042, 0.6216], ["O", 0.9199, 0.1372, 0.785], ["O", 0.6229, 0.8475, 0.5955], ["B", 0.1001, 0.7111, 0.6052], ["B", 0.3803, 0.6544, 0.866], ["O", 0.1726, 0.8323, 0.5916], ["O", 0.8529, 0.8102, 0.9288], ["B", 0.6268, 0.2354, 0.8629], ["O", 0.6986, 0.8224, 0.8518], ["B", 0.4865, 0.4908, 0.9358], ["O", 0.6307, 0.186, 0.6326], ["O", 0.1883, 0.7057, 0.8909], ["O", 0.6236, 0.2794, 0.5933], ["O", 0.4329, 0.3305, 0.8251], ["B", 0.0564, 0.8285, 0.6815], ["O", 0.5292, 0.5416, 0.5959], ["O", 0.4474, 0.4695, 0.9642], ["O", 0.3026, 0.822, 0.7253], ["O", 0.4484, 0.6759, 0.6832], ["O", 0.3512, 0.4312, 0.9259], ["B", 0.6525, 0.0903, 0.6469], ["B", 0.976, 0.636, 0.6496], ["B", 0.1659, 0.6569, 0.8656], ["O", 0.8928, 0.2482, 0.703], ["O", 0.1192, 0.7812, 0.966], ["B", 0.9279, 0.1076, 0.952], ["Al", 0.7853, 0.6312, 0.9319], ["B", 0.2362, 0.1705, 0.7228], ["O", 0.5603, 0.4248, 0.7774], ["O", 0.0938, 0.254, 0.8185], ["B", 0.3139, 0.7412, 0.9034], ["N", 0.217, 0.2194, 0.6333], ["O", 0.3106, 0.1837, 0.593], ["B", 0.7967, 0.0569, 0.7981], ["B", 0.9973, 0.6666, 0.9638], ["O", 0.1163, 0.3501, 0.7745], ["O", 0.4837, 0.2067, 0.7557], ["O", 0.6097, 0.5461, 0.9256], ["O", 0.9524, 0.9979, 0.9618], ["O", 0.6282, 0.9691, 0.635], ["B", 0.4396, 0.0746, 0.9522], ["B", 0.0102, 0.1546, 0.8346], ["O", 0.242, 0.5427, 0.7069], ["B", 0.9959, 0.6565, 0.8303], ["O", 0.9959, 0.6889, 0.6751], ["O", 0.4125, 0.467, 0.7045], ["N", 0.6212, 0.6403, 0.8172], ["B", 0.8006, 0.9315, 0.8386], ["O", 0.2843, 0.5513, 0.7528], ["O", 0.7117, 0.8161, 0.9645], ["O", 0.4697, 0.625, 0.8533], ["B", 0.3862, 0.8213, 0.9522], ["O", 0.3319, 0.5652, 0.6083], ["B", 0.3636, 0.7269, 0.6695], ["B", 0.2768, 0.8474, 0.6998], ["B", 0.3637, 0.5522, 0.6992], ["B", 0.8393, 0.1548, 0.9137], ["B", 0.1831, 0.266, 0.6533], ["B", 0.031, 0.614, 0.7473], ["B", 0.8333, 0.8346, 0.6119], ["Al", 0.8671, 0.9232, 0.6623], ["O", 0.3335, 0.9609, 0.763], ["O", 0.4948, 0.119, 0.9273], ["O", 0.9948, 0.9045, 0.6783], ["O", 0.8671, 0.6629, 0.9661], ["O", 0.3451, 0.2279, 0.7044], ["O", 0.1439, 0.2682, 0.5921], ["B", 0.5379, 0.2945, 0.7771], ["O", 0.6984, 0.125, 0.6723], ["B", 0.6286, 0.1578, 0.8019]]}, "structure_after_r2scan": {"lattice_angstrom": [[9.567, 5.524, 0.0], [-9.567, 5.524, 0.0], [0.0, 0.0, 50.304]], "sites_fractional": [["Ga", 0.0057, 0.5095, 0.5579], ["Ga", 0.1689, 0.8363, 0.5567], ["Ga", 0.9924, 0.9988, 0.5612], ["Ga", 0.1542, 0.3087, 0.5578], ["Ga", 0.3295, 0.6627, 0.5517], ["Ga", 0.3291, 0.1669, 0.5567], ["Ga", 0.5007, 0.5004, 0.5572], ["Ga", 0.6653, 0.8352, 0.5601], ["Ga", 0.5005, 0.9978, 0.5566], ["Ga", 0.664, 0.3348, 0.5563], ["Ga", 0.8334, 0.6718, 0.5614], ["Ga", 0.8348, 0.1859, 0.5596], ["N", 0.1699, 0.6711, 0.5427], ["N", 0.337, 0.0033, 0.545], ["N", 0.1636, 0.1571, 0.5418], ["N", 0.3268, 0.4904, 0.5468], ["N", 0.498, 0.8296, 0.5441], ["N", 0.4985, 0.3358, 0.5446], ["N", 0.6649, 0.6688, 0.5462], ["N", 0.829, 0.0089, 0.548], ["N", 0.6676, 0.1696, 0.5443], ["N", 0.8348, 0.5027, 0.5451], ["N", 0.001, 0.835, 0.5453], ["N", 0.0047, 0.3384, 0.5458], ["Ga", 0.1655, 0.6673, 0.5048], ["Ga", 0.3333, 0.0005, 0.5063], ["Ga", 0.1657, 0.1644, 0.505], ["Ga", 0.3321, 0.4965, 0.5061], ["Ga", 0.5014, 0.8342, 0.5055], ["Ga", 0.4996, 0.3331, 0.506], ["Ga", 0.668, 0.6678, 0.507], ["Ga", 0.8339, 0.0021, 0.5078], ["Ga", 0.6679, 0.1674, 0.506], ["Ga", 0.8339, 0.5015, 0.5067], ["Ga", 0.9996, 0.834, 0.507], ["Ga", 0.0002, 0.3337, 0.5066], ["N", 0.0, 0.5, 0.4934], ["N", 0.1667, 0.8333, 0.4934], ["N", 0.0, 0.0, 0.4934], ["N", 0.1667, 0.3333, 0.4934], ["N", 0.3333, 0.6667, 0.4934], ["N", 0.3333, 0.1667, 0.4934], ["N", 0.5, 0.5, 0.4934], ["N", 0.6667, 0.8333, 0.4934], ["N", 0.5, 0.0, 0.4934], ["N", 0.6667, 0.3333, 0.4934], ["N", 0.8333, 0.6667, 0.4934], ["N", 0.8333, 0.1667, 0.4934], ["Ga", 0.0, 0.5, 0.4545], ["Ga", 0.1667, 0.8333, 0.4545], ["Ga", 0.0, 0.0, 0.4545], ["Ga", 0.1667, 0.3333, 0.4545], ["Ga", 0.3333, 0.6667, 0.4545], ["Ga", 0.3333, 0.1667, 0.4545], ["Ga", 0.5, 0.5, 0.4545], ["Ga", 0.6667, 0.8333, 0.4545], ["Ga", 0.5, 0.0, 0.4545], ["Ga", 0.6667, 0.3333, 0.4545], ["Ga", 0.8333, 0.6667, 0.4545], ["Ga", 0.8333, 0.1667, 0.4545], ["N", 0.1667, 0.6667, 0.4418], ["N", 0.3333, 1.0, 0.4418], ["N", 0.1667, 0.1667, 0.4418], ["N", 0.3333, 0.5, 0.4418], ["N", 0.5, 0.8333, 0.4418], ["N", 0.5, 0.3333, 0.4418], ["N", 0.6667, 0.6667, 0.4418], ["N", 0.8333, 1.0, 0.4418], ["N", 0.6667, 0.1667, 0.4418], ["N", 0.8333, 0.5, 0.4418], ["N", 0.0, 0.8333, 0.4418], ["N", 1.0, 0.3333, 0.4418], ["Ga", 0.1667, 0.6667, 0.4029], ["Ga", 0.3333, 1.0, 0.4029], ["Ga", 0.1667, 0.1667, 0.4029], ["Ga", 0.3333, 0.5, 0.4029], ["Ga", 0.5, 0.8333, 0.4029], ["Ga", 0.5, 0.3333, 0.4029], ["Ga", 0.6667, 0.6667, 0.4029], ["Ga", 0.8333, 1.0, 0.4029], ["Ga", 0.6667, 0.1667, 0.4029], ["Ga", 0.8333, 0.5, 0.4029], ["Ga", 0.0, 0.8333, 0.4029], ["Ga", 1.0, 0.3333, 0.4029], ["N", 0.0, 0.5, 0.3901], ["N", 0.1667, 0.8333, 0.3901], ["N", 0.0, 0.0, 0.3901], ["N", 0.1667, 0.3333, 0.3901], ["N", 0.3333, 0.6667, 0.3901], ["N", 0.3333, 0.1667, 0.3901], ["N", 0.5, 0.5, 0.3901], ["N", 0.6667, 0.8333, 0.3901], ["N", 0.5, 0.0, 0.3901], ["N", 0.6667, 0.3333, 0.3901], ["N", 0.8333, 0.6667, 0.3901], ["N", 0.8333, 0.1667, 0.3901], ["Ga", 0.0, 0.5, 0.3512], ["Ga", 0.1667, 0.8333, 0.3512], ["Ga", 0.0, 0.0, 0.3512], ["Ga", 0.1667, 0.3333, 0.3512], ["Ga", 0.3333, 0.6667, 0.3512], ["Ga", 0.3333, 0.1667, 0.3512], ["Ga", 0.5, 0.5, 0.3512], ["Ga", 0.6667, 0.8333, 0.3512], ["Ga", 0.5, 0.0, 0.3512], ["Ga", 0.6667, 0.3333, 0.3512], ["Ga", 0.8333, 0.6667, 0.3512], ["Ga", 0.8333, 0.1667, 0.3512], ["N", 0.1667, 0.6667, 0.3385], ["N", 0.3333, 1.0, 0.3385], ["N", 0.1667, 0.1667, 0.3385], ["N", 0.3333, 0.5, 0.3385], ["N", 0.5, 0.8333, 0.3385], ["N", 0.5, 0.3333, 0.3385], ["N", 0.6667, 0.6667, 0.3385], ["N", 0.8333, 1.0, 0.3385], ["N", 0.6667, 0.1667, 0.3385], ["N", 0.8333, 0.5, 0.3385], ["N", 0.0, 0.8333, 0.3385], ["N", 1.0, 0.3333, 0.3385], ["H", 0.3333, 1.0, 0.3182], ["H", 0.1667, 0.1667, 0.3182], ["H", 0.3333, 0.5, 0.3182], ["H", 0.5, 0.8333, 0.3182], ["H", 0.6667, 0.6667, 0.3182], ["H", 0.6667, 0.1667, 0.3182], ["H", 0.8333, 0.5, 0.3182], ["H", 0.0, 0.8333, 0.3182], ["H", 1.0, 0.3333, 0.3182], ["Ga", 0.9998, 0.5001, 0.002], ["Ga", 0.1676, 0.8338, 0.0011], ["Ga", 0.9964, 0.0028, 0.9998], ["Ga", 0.1667, 0.335, 0.0003], ["Ga", 0.3374, 0.6708, 0.9997], ["Ga", 0.3391, 0.161, 0.9987], ["Ga", 0.4954, 0.4964, 0.0011], ["Ga", 0.6706, 0.8339, 0.9994], ["Ga", 0.4935, 0.9912, 0.9991], ["Ga", 0.6717, 0.3332, 0.9992], ["Ga", 0.8318, 0.6669, 0.0032], ["Ga", 0.8337, 0.1666, 0.0016], ["N", 0.1678, 0.6658, 0.0132], ["N", 0.3304, 0.9962, 0.0142], ["N", 0.1695, 0.1661, 0.0108], ["N", 0.3327, 0.5016, 0.0131], ["N", 0.5063, 0.8333, 0.013], ["N", 0.503, 0.3328, 0.0119], ["N", 0.6629, 0.6627, 0.0126], ["N", 0.8331, 0.9998, 0.0138], ["N", 0.6632, 0.1627, 0.0118], ["N", 0.8338, 0.5004, 0.0142], ["N", 0.999, 0.8382, 0.0129], ["N", 0.0019, 0.3361, 0.0134], ["Ga", 0.1674, 0.6667, 0.0518], ["Ga", 0.3331, 0.9997, 0.052], ["Ga", 0.1674, 0.1661, 0.0508], ["Ga", 0.3331, 0.5009, 0.0517], ["Ga", 0.5012, 0.8339, 0.0514], ["Ga", 0.5006, 0.3329, 0.0511], ["Ga", 0.6655, 0.6664, 0.0518], ["Ga", 0.833, 0.9995, 0.052], ["Ga", 0.6653, 0.1656, 0.051], ["Ga", 0.8329, 0.4993, 0.0524], ["Ga", 0.0008, 0.8351, 0.0518], ["Ga", 0.0007, 0.3341, 0.0521], ["N", 0.0, 0.5, 0.0644], ["N", 0.1667, 0.8333, 0.0644], ["N", 0.0, 0.0, 0.0644], ["N", 0.1667, 0.3333, 0.0644], ["N", 0.3333, 0.6667, 0.0644], ["N", 0.3333, 0.1667, 0.0644], ["N", 0.5, 0.5, 0.0644], ["N", 0.6667, 0.8333, 0.0644], ["N", 0.5, 0.0, 0.0644], ["N", 0.6667, 0.3333, 0.0644], ["N", 0.8333, 0.6667, 0.0644], ["N", 0.8333, 0.1667, 0.0644], ["Ga", 0.0, 0.5, 0.1033], ["Ga", 0.1667, 0.8333, 0.1033], ["Ga", 0.0, 0.0, 0.1033], ["Ga", 0.1667, 0.3333, 0.1033], ["Ga", 0.3333, 0.6667, 0.1033], ["Ga", 0.3333, 0.1667, 0.1033], ["Ga", 0.5, 0.5, 0.1033], ["Ga", 0.6667, 0.8333, 0.1033], ["Ga", 0.5, 0.0, 0.1033], ["Ga", 0.6667, 0.3333, 0.1033], ["Ga", 0.8333, 0.6667, 0.1033], ["Ga", 0.8333, 0.1667, 0.1033], ["N", 0.1667, 0.6667, 0.116], ["N", 0.3333, 1.0, 0.116], ["N", 0.1667, 0.1667, 0.116], ["N", 0.3333, 0.5, 0.116], ["N", 0.5, 0.8333, 0.116], ["N", 0.5, 0.3333, 0.116], ["N", 0.6667, 0.6667, 0.116], ["N", 0.8333, 1.0, 0.116], ["N", 0.6667, 0.1667, 0.116], ["N", 0.8333, 0.5, 0.116], ["N", 0.0, 0.8333, 0.116], ["N", 1.0, 0.3333, 0.116], ["Ga", 0.1667, 0.6667, 0.1549], ["Ga", 0.3333, 1.0, 0.1549], ["Ga", 0.1667, 0.1667, 0.1549], ["Ga", 0.3333, 0.5, 0.1549], ["Ga", 0.5, 0.8333, 0.1549], ["Ga", 0.5, 0.3333, 0.1549], ["Ga", 0.6667, 0.6667, 0.1549], ["Ga", 0.8333, 1.0, 0.1549], ["Ga", 0.6667, 0.1667, 0.1549], ["Ga", 0.8333, 0.5, 0.1549], ["Ga", 0.0, 0.8333, 0.1549], ["Ga", 1.0, 0.3333, 0.1549], ["N", 0.0, 0.5, 0.1676], ["N", 0.1667, 0.8333, 0.1676], ["N", 0.0, 0.0, 0.1676], ["N", 0.1667, 0.3333, 0.1676], ["N", 0.3333, 0.6667, 0.1676], ["N", 0.3333, 0.1667, 0.1676], ["N", 0.5, 0.5, 0.1676], ["N", 0.6667, 0.8333, 0.1676], ["N", 0.5, 0.0, 0.1676], ["N", 0.6667, 0.3333, 0.1676], ["N", 0.8333, 0.6667, 0.1676], ["N", 0.8333, 0.1667, 0.1676], ["Ga", 0.0, 0.5, 0.2065], ["Ga", 0.1667, 0.8333, 0.2065], ["Ga", 0.0, 0.0, 0.2065], ["Ga", 0.1667, 0.3333, 0.2065], ["Ga", 0.3333, 0.6667, 0.2065], ["Ga", 0.3333, 0.1667, 0.2065], ["Ga", 0.5, 0.5, 0.2065], ["Ga", 0.6667, 0.8333, 0.2065], ["Ga", 0.5, 0.0, 0.2065], ["Ga", 0.6667, 0.3333, 0.2065], ["Ga", 0.8333, 0.6667, 0.2065], ["Ga", 0.8333, 0.1667, 0.2065], ["N", 0.1667, 0.6667, 0.2192], ["N", 0.3333, 1.0, 0.2192], ["N", 0.1667, 0.1667, 0.2192], ["N", 0.3333, 0.5, 0.2192], ["N", 0.5, 0.8333, 0.2192], ["N", 0.5, 0.3333, 0.2192], ["N", 0.6667, 0.6667, 0.2192], ["N", 0.8333, 1.0, 0.2192], ["N", 0.6667, 0.1667, 0.2192], ["N", 0.8333, 0.5, 0.2192], ["N", 0.0, 0.8333, 0.2192], ["N", 1.0, 0.3333, 0.2192], ["H", 0.3333, 1.0, 0.2395], ["H", 0.1667, 0.1667, 0.2395], ["H", 0.3333, 0.5, 0.2395], ["H", 0.5, 0.8333, 0.2395], ["H", 0.6667, 0.6667, 0.2395], ["H", 0.6667, 0.1667, 0.2395], ["H", 0.8333, 0.5, 0.2395], ["H", 0.0, 0.8333, 0.2395], ["H", 1.0, 0.3333, 0.2395], ["O", 0.8603, 0.2352, 0.8901], ["O", 0.8527, 0.0344, 0.6799], ["O", 0.3831, 0.1506, 0.9642], ["O", 0.7517, 0.9278, 0.8064], ["O", 0.3787, 0.6946, 0.8914], ["N", 0.8658, 0.062, 0.8462], ["N", 0.051, 0.5546, 0.5937], ["O", 0.8867, 0.1882, 0.9672], ["O", 0.9137, 0.1229, 0.9243], ["O", 0.0533, 0.6963, 0.6309], ["B", 0.583, 0.1171, 0.9124], ["B", 0.3044, 0.4095, 0.9518], ["O", 0.2367, 0.0614, 0.7404], ["B", 0.7503, 0.2228, 0.876], ["B", 0.5144, 0.4067, 0.6481], ["B", 0.9722, 0.4234, 0.6093], ["N", 0.5171, 0.2209, 0.7995], ["O", 0.6278, 0.7645, 0.6712], ["B", 0.2639, 0.8423, 0.742], ["B", 0.664, 0.5483, 0.6103], ["Al", 0.454, 0.4675, 0.8036], ["O", 0.2611, 0.6627, 0.85], ["O", 0.0926, 0.1349, 0.7208], ["O", 0.9701, 0.5278, 0.9638], ["O", 0.6923, 0.109, 0.9248], ["O", 0.1835, 0.3457, 0.9638], ["O", 0.0643, 0.6944, 0.8478], ["O", 0.354, 0.6977, 0.964], ["B", 0.8163, 0.6642, 0.7508], ["N", 0.6069, 0.1487, 0.8849], ["O", 0.8485, 0.3126, 0.5948], ["B", 0.7952, 0.123, 0.6847], ["B", 0.2217, 0.4656, 0.7752], ["B", 0.1804, 0.1658, 0.6034], ["B", 0.0015, 0.2616, 0.7918], ["Al", 0.0055, 0.1771, 0.698], ["N", 0.4338, 0.9539, 0.9639], ["O", 0.9497, 0.6127, 0.803], ["B", 0.8289, 0.4499, 0.9504], ["B", 0.5815, 0.9224, 0.6071], ["O", 0.4772, 0.1836, 0.8474], ["O", 0.8621, 0.8275, 0.5869], ["O", 0.0544, 0.5397, 0.7323], ["O", 0.6296, 0.7796, 0.7599], ["O", 0.0911, 0.7862, 0.696], ["O", 0.6247, 0.4339, 0.6315], ["B", 0.8318, 0.8747, 0.9501], ["B", 0.3912, 0.31, 0.6906], ["O", 0.7476, 0.5226, 0.5923], ["O", 0.3093, 0.4758, 0.7937], ["B", 0.3637, 0.0803, 0.7487], ["O", 0.4273, 0.4555, 0.64], ["O", 0.8563, 0.915, 0.6305], ["B", 0.6354, 0.7215, 0.7371], ["B", 0.538, 0.7075, 0.6901], ["B", 0.9056, 0.7072, 0.7979], ["O", 0.124, 0.2684, 0.6724], ["O", 0.5477, 0.7088, 0.7168], ["O", 0.488, 0.3347, 0.6711], ["O", 0.2437, 0.7283, 0.6731], ["B", 0.1987, 0.476, 0.6232], ["B", 0.4145, 0.4814, 0.6139], ["O", 0.8965, 0.6098, 0.7446], ["N", 0.5303, 0.0028, 0.5935], ["O", 0.8311, 0.511, 0.9269], ["B", 0.4674, 0.2494, 0.8247], ["O", 0.1374, 0.7608, 0.754], ["N", 0.6453, 0.0722, 0.7976], ["O", 0.7203, 0.3511, 0.9638], ["O", 0.8262, 0.7183, 0.7776], ["O", 0.8874, 0.4517, 0.6332], ["O", 0.3253, 0.8058, 0.9261], ["O", 0.7266, 0.6697, 0.7335], ["O", 0.734, 0.2758, 0.8518], ["B", 0.567, 0.1325, 0.6042], ["O", 0.2575, 0.5773, 0.6425], ["B", 0.1676, 0.5223, 0.7329], ["B", 0.569, 0.6907, 0.8388], ["Al", 0.6865, 0.7618, 0.7904], ["O", 0.9556, 0.7959, 0.8195], ["O", 0.0624, 0.3819, 0.6218], ["Al", 0.731, 0.3678, 0.6132], ["O", 0.7221, 0.6773, 0.6225], ["O", 0.8842, 0.1448, 0.7837], ["O", 0.6088, 0.8294, 0.5953], ["B", 0.0928, 0.6897, 0.6047], ["B", 0.3648, 0.6584, 0.8651], ["O", 0.1669, 0.8145, 0.5923], ["O", 0.8532, 0.8179, 0.9285], ["B", 0.5899, 0.2019, 0.8601], ["O", 0.6656, 0.8228, 0.8492], ["B", 0.4837, 0.4972, 0.9356], ["O", 0.6222, 0.1727, 0.6303], ["O", 0.181, 0.7268, 0.8884], ["O", 0.586, 0.2506, 0.5913], ["O", 0.4118, 0.3307, 0.8258], ["B", 0.9701, 0.7394, 0.6804], ["O", 0.5208, 0.5102, 0.5963], ["O", 0.4456, 0.4742, 0.9641], ["O", 0.2917, 0.809, 0.7171], ["O", 0.3824, 0.6179, 0.6831], ["O", 0.3486, 0.4348, 0.9257], ["B", 0.6396, 0.0758, 0.6456], ["B", 0.9527, 0.5864, 0.6445], ["B", 0.1694, 0.6932, 0.8622], ["O", 0.8751, 0.2221, 0.7025], ["O", 0.1159, 0.7811, 0.9661], ["B", 0.9199, 0.1145, 0.9511], ["Al", 0.7826, 0.6386, 0.932], ["B", 0.2106, 0.1291, 0.7205], ["O", 0.517, 0.4158, 0.7757], ["O", 0.0365, 0.2797, 0.8192], ["B", 0.295, 0.7403, 0.9027], ["N", 0.1703, 0.1626, 0.6311], ["O", 0.2994, 0.1825, 0.5918], ["B", 0.7589, 0.0544, 0.7953], ["B", 0.9936, 0.6679, 0.9635], ["O", 0.0824, 0.3579, 0.774], ["O", 0.4751, 0.211, 0.752], ["O", 0.6072, 0.5561, 0.9255], ["O", 0.9493, 0.0079, 0.961], ["O", 0.6114, 0.953, 0.6345], ["B", 0.4278, 0.0703, 0.9514], ["B", 0.9566, 0.1738, 0.8345], ["O", 0.1928, 0.4665, 0.7103], ["B", 0.0019, 0.6997, 0.8261], ["O", 0.9147, 0.6077, 0.6688], ["O", 0.3828, 0.4212, 0.7016], ["N", 0.5931, 0.6375, 0.8152], ["B", 0.762, 0.9354, 0.836], ["O", 0.2574, 0.5561, 0.7538], ["O", 0.7117, 0.8215, 0.9643], ["O", 0.448, 0.6175, 0.8533], ["B", 0.3746, 0.8175, 0.9517], ["O", 0.2943, 0.475, 0.6051], ["B", 0.2908, 0.6442, 0.6654], ["B", 0.206, 0.7733, 0.6955], ["B", 0.3148, 0.4913, 0.6994], ["B", 0.8202, 0.1556, 0.9131], ["B", 0.1399, 0.2129, 0.6509], ["B", 0.0313, 0.6369, 0.744], ["B", 0.8139, 0.8108, 0.613], ["Al", 0.8074, 0.8721, 0.6633], ["O", 0.3675, 0.9608, 0.7539], ["O", 0.4724, 0.1076, 0.9256], ["O", 0.909, 0.8162, 0.6796], ["O", 0.8648, 0.6675, 0.9661], ["O", 0.3101, 0.1806, 0.7001], ["O", 0.0708, 0.1616, 0.5873], ["B", 0.5051, 0.29, 0.7748], ["O", 0.6849, 0.1139, 0.6709], ["B", 0.5822, 0.1427, 0.7982]]}, "definitions": "The barrier for holes is the channel's valence edge less the insulator's, and that for electrons is the insulator's conduction edge less the channel's. By our own rule, the glass's valence edge passes over one filled level for every 20 anions, which in oxides usually puts it 0.2 to 0.7 eV under the highest, and with nitrogen can put it further. Its conduction edge passes over up to as many empty levels that are spread over fewer than ten atoms.", "run_times": ["r²SCAN and HSE06 on the channel's crystal (4 atoms): 11 s on 16 vCPUs (Intel Xeon).", "melt, quench and vibrations of the glass with PET-MAD, 6 runs (136 atoms): 2,323 to 4,282 s each on 4 vCPUs (AMD EPYC).", "r²SCAN relaxation of the glass in the DFT code, 6 runs (136 atoms): 368 to 772 s each on 16 vCPUs (Intel Xeon).", "levels of the glass in the DFT code, once with HSE06 and twice with dielectric-dependent PBE0, 6 runs (136 atoms): 414 to 582 s each on 16 vCPUs (Intel Xeon).", "melt and quench of the insulator on the channel with PET-MAD, 10 runs (320 atoms): 1,264 to 1,703 s each on 16 vCPUs (AMD EPYC, Intel Xeon).", "r²SCAN relaxation of the stack in the DFT code, 10 runs (410 atoms): 531 to 2,457 s each on 16 vCPUs (Intel Xeon)."]}